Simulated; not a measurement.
{"material": "amorphous SiO₂/largely crystalline HfO₂ with an oxide layer of 50% Al and 50% Hg", "family": "dipole layers between amorphous silica and largely crystalline hafnia", "design": {"dopant": "Hg", "codopant": "Al", "share": 50}, "added_cations_1e14_per_cm2": {"Al": 3.63, "Hg": 3.63}, "method": "Learned potentials made this structure. NEP89 quenched the two films, and PET-MAD relaxed them, and then, with every mass set to 25 u, melted the middle of the stack at 5000 K, held it at 3200 K for 4.5 ps, cooled it to 1400 K in 9 ps and then to 100 K, and relaxed it. r²SCAN at 500 eV (PAW, Γ point, dipole correction) then relaxed it for up to 12 steps, towards 0.12 eV/Å. Atoms tagged 0 stayed where the potentials put them, and those tagged 2 moved as one body. The undoped stacks' and crystalline oxides' values were calculated beforehand in the DFT code, with the same PAW files. A threshold shift is the vacuum step of a blank, which is the same stack with a layer of HfO₂, less this stack's.", "check_against_measurements": "This method missed its check: for six elements, differences between mean shifts were 0.32 V off, where 0.25 was allowed and predicting no change gives 0.44. That supports a large change's direction, and not its size. The other quantities are unchecked. Measured with Al alone, in other stacks: +40 mV for each 10¹⁴/cm² (Suarez-Segovia et al., IEEE Electron Device Letters), and +0.12 V for 0.56 nm of its oxide (Zheng et al., IEEE Transactions on Electron Devices, 2022). No measured shift was compared for Hg.", "limits": "There is no silicon channel, gate metal or fixed charge, and the layer was put at the interface by hand. The potentials have no explicit long-range electrostatics. PET-MAD's energies favour large dipoles more than r²SCAN's do, so it probably exaggerates differences between layers. The slab's free faces can set its gap. The melt's height is fixed by an assumed volume for each oxide, which the added thickness mostly repeats.", "note": "This is one small glass. Its step scatters from glass to glass by 0.6 to 1.2 V, depending on the layer, so only the mean of many is a prediction. A state's shares are as the DFT code divides it among the atoms, and another division would give other shares.", "zero_of_the_shifts": "The blank only adds HfO₂ to HfO₂, which should shift nothing, yet its vacuum step lies 0.26 ± 0.05 V from that of the stack with no layer, for an unknown cause. So the zero of these shifts is unsure by about that much, and those from the blank were mostly more negative than the measured ones.", "threshold_shift_of_all_cells_V": {"mean": -0.323, "standard_error": 0.075, "cells": 103, "mean_from_the_stack_with_no_layer": -0.052}, "r2SCAN": {"vacuum_step_hafnia_less_silica_eV": -2.285, "slab_gap_eV": 1.214, "highest_filled_state_shares": {"Si": 0.02, "O": 0.94, "Hf": 0.01, "Hg": 0.0, "Al": 0.03}, "lowest_empty_state_shares": {"Si": 0.01, "O": 0.45, "Hf": 0.03, "Hg": 0.5, "Al": 0.01}, "threshold_shift_V": 0.684, "largest_force_left_eV_per_angstrom": 0.631, "dopants": {"Al": {"effective_coordination_number": 3.89, "oxygen_bond_angstrom": 1.772, "share_of_its_oxygens_on_Si": 0.31, "share_of_its_oxygens_on_Hf": 0.46}, "Hg": {"effective_coordination_number": 2.59, "oxygen_bond_angstrom": 2.116, "share_of_its_oxygens_on_Si": 0.3, "share_of_its_oxygens_on_Hf": 0.6}}, "Si_O_Si_bridges": 45, "oxygens_on_one_Si": 6, "O_O_bonds": 0}, "structure_from_the_learned_potentials": {"cell_angstrom": [10.5, 10.5, 29.0], "elements": "Si Si Si Si O Si O O O O O O O O Si O Si O O O O Si Si O Si O Si Si O Si O Si O O Si O O Si Si O Si O O O Si O Si O O O O O O O O Si O O O Si O O O O O O Si O O O Si O O O O Hf Hf Hf O O Hf O Hf O Hf O O Hf O O Hf Hf O O Hf Hf O O Hf Hf O O O O Hf O O Hf O Hf O O Hf O O O O O O O Hf O O O O Hf Hf O O O O O Hf Hf O O O O O O O O Hf Hf O Hg O O O O O Al Hg O Hg Al Hg O O O Al Al", "tags": "101101010100101010011001100100000010100100011100110111110010110101011110122222222111122111122121111111221112212121212212111211212211122212122222111111111111111111", "positions_angstrom": [[5.728, 8.881, 13.16], [0.029, 0.477, 6.394], [4.533, 1.652, 11.007], [1.35, 0.973, 10.05], [0.359, 4.674, 5.755], [9.366, 2.459, 11.255], [9.82, 3.483, 7.777], [8.54, 1.116, 11.806], [0.684, 6.24, 7.964], [6.83, 9.514, 12.095], [0.181, 1.954, 5.742], [3.672, 9.9, 8.046], [10.274, 7.554, 10.176], [10.15, 7.222, 5.766], [4.811, 3.68, 9.701], [7.643, 7.976, 5.844], [10.353, 6.129, 9.368], [6.54, 6.491, 7.642], [8.519, 3.264, 5.474], [4.81, 0.219, 10.203], [9.367, 9.007, 12.216], [5.299, 6.483, 8.653], [2.772, 0.63, 7.444], [1.709, 1.94, 13.638], [8.266, 10.038, 11.531], [7.267, 3.893, 7.696], [9.726, 9.904, 8.915], [2.646, 0.843, 12.998], [4.418, 3.445, 8.145], [9.18, 8.419, 6.27], [9.658, 9.838, 5.594], [4.358, 3.107, 6.575], [4.987, 6.878, 5.563], [2.139, 1.494, 8.673], [1.377, 5.585, 11.812], [1.559, 10.446, 6.602], [1.463, 8.666, 12.128], [0.732, 6.16, 6.334], [6.57, 6.749, 6.053], [5.294, 8.047, 9.238], [3.713, 6.039, 6.226], [9.44, 8.628, 7.889], [3.912, 6.239, 7.83], [5.826, 2.596, 10.459], [4.301, 9.358, 9.431], [0.001, 0.944, 17.396], [8.556, 4.02, 8.651], [9.779, 0.637, 7.838], [4.311, 8.472, 12.398], [0.163, 6.527, 12.483], [2.232, 6.563, 5.833], [0.178, 1.982, 10.414], [5.318, 5.254, 9.757], [4.236, 1.357, 12.594], [8.508, 3.244, 10.077], [0.035, 7.983, 11.753], [7.074, 5.351, 5.403], [8.817, 5.601, 8.974], [9.84, 3.301, 12.522], [9.993, 3.36, 6.165], [0.69, 5.129, 10.375], [2.682, 10.046, 13.953], [3.708, 4.437, 5.878], [0.632, 10.033, 9.69], [3.584, 1.677, 6.486], [2.266, 0.685, 11.353], [7.146, 3.866, 6.071], [3.553, 2.948, 10.508], [3.035, 8.744, 10.169], [8.453, 9.904, 9.912], [2.918, 8.101, 11.631], [5.812, 2.971, 5.841], [5.527, 9.895, 14.393], [0.714, 6.742, 23.544], [7.718, 6.742, 23.537], [4.217, 0.123, 22.067], [5.967, 2.788, 23.167], [7.717, 0.125, 22.068], [5.967, 4.258, 21.774], [9.469, 6.787, 21.581], [9.466, 2.787, 23.174], [8.199, 9.866, 16.078], [4.178, 9.463, 18.107], [4.229, 0.628, 19.972], [0.952, 9.656, 17.596], [5.968, 6.786, 21.581], [9.468, 4.259, 21.783], [4.057, 4.531, 17.631], [2.877, 3.224, 18.469], [4.296, 5.502, 19.843], [7.432, 9.536, 17.981], [7.718, 5.373, 22.064], [7.713, 3.935, 23.594], [0.68, 5.633, 20.01], [0.717, 5.375, 22.07], [9.47, 4.55, 19.168], [6.293, 7.474, 13.808], [9.524, 6.405, 18.199], [7.193, 3.447, 17.281], [2.162, 1.743, 19.471], [3.007, 8.86, 16.657], [3.754, 4.749, 15.518], [2.464, 1.539, 21.584], [2.466, 9.511, 21.783], [9.436, 1.353, 19.194], [0.645, 0.366, 19.992], [8.016, 2.927, 19.442], [0.715, 0.125, 22.07], [5.969, 1.536, 21.584], [6.064, 6.711, 19.255], [2.463, 6.79, 21.586], [9.568, 1.865, 14.849], [4.217, 5.374, 22.065], [0.269, 2.883, 19.418], [4.219, 6.74, 23.54], [4.08, 8.06, 19.495], [9.466, 9.51, 21.778], [4.218, 3.933, 23.592], [5.766, 0.217, 17.946], [5.968, 9.508, 21.777], [6.027, 1.533, 19.492], [7.662, 0.287, 19.884], [7.742, 5.52, 19.981], [0.716, 1.493, 23.545], [2.734, 5.972, 17.697], [9.634, 7.666, 19.575], [2.467, 2.787, 23.17], [0.61, 9.062, 15.764], [7.715, 9.184, 23.594], [0.714, 9.185, 23.595], [6.044, 5.338, 17.682], [1.148, 8.199, 19.088], [2.477, 6.712, 19.446], [2.466, 8.038, 23.171], [4.218, 9.182, 23.594], [0.717, 3.936, 23.597], [7.606, 8.1, 19.531], [7.717, 1.493, 23.544], [2.558, 0.326, 18.115], [4.216, 1.491, 23.539], [2.467, 4.26, 21.781], [9.466, 1.538, 21.587], [5.967, 8.036, 23.167], [9.466, 8.037, 23.167], [0.807, 4.206, 15.116], [6.026, 1.284, 14.775], [5.461, 2.953, 18.299], [2.677, 6.522, 11.408], [2.377, 6.978, 14.58], [6.526, 3.073, 15.504], [5.919, 8.181, 17.694], [2.206, 8.689, 15.03], [8.774, 7.946, 15.348], [9.041, 4.114, 17.283], [4.987, 6.232, 14.723], [0.246, 2.83, 14.003], [9.765, 5.617, 15.47], [8.03, 1.428, 17.477], [9.483, 9.39, 18.449], [1.993, 4.624, 12.912], [9.192, 0.903, 16.165], [2.21, 5.206, 14.585]]}, "structure_after_r2SCAN": {"cell_angstrom": [10.5, 10.5, 29.0], "elements": "Si Si Si Si O Si O O O O O O O O Si O Si O O O O Si Si O Si O Si Si O Si O Si O O Si O O Si Si O Si O O O Si O Si O O O O O O O O Si O O O Si O O O O O O Si O O O Si O O O O Hf Hf Hf O O Hf O Hf O Hf O O Hf O O Hf Hf O O Hf Hf O O Hf Hf O O O O Hf O O Hf O Hf O O Hf O O O O O O O Hf O O O O Hf Hf O O O O O Hf Hf O O O O O O O O Hf Hf O Hg O O O O O Al Hg O Hg Al Hg O O O Al Al", "tags": "101101010100101010011001100100000010100100011100110111110010110101011110122222222111122111122121111111221112212121212212111211212211122212122222111111111111111111", "positions_angstrom": [[5.738, 8.953, 13.119], [0.029, 0.477, 6.394], [4.49, 1.707, 10.976], [1.308, 1.005, 10.009], [0.359, 4.674, 5.755], [9.351, 2.504, 11.18], [9.82, 3.483, 7.777], [8.597, 1.138, 11.8], [0.684, 6.24, 7.964], [6.841, 9.595, 12.082], [0.181, 1.954, 5.742], [3.672, 9.9, 8.046], [10.281, 7.563, 10.144], [10.15, 7.222, 5.766], [4.803, 3.704, 9.687], [7.643, 7.976, 5.844], [10.334, 6.134, 9.324], [6.54, 6.491, 7.642], [8.519, 3.264, 5.474], [4.78, 0.252, 10.23], [9.358, 8.994, 12.192], [5.299, 6.483, 8.653], [2.772, 0.63, 7.444], [1.606, 2.054, 13.633], [8.276, 10.085, 11.494], [7.267, 3.893, 7.696], [9.726, 9.904, 8.915], [2.545, 0.977, 12.95], [4.418, 3.445, 8.145], [9.18, 8.419, 6.27], [9.658, 9.838, 5.594], [4.358, 3.107, 6.575], [4.987, 6.878, 5.563], [2.139, 1.494, 8.673], [1.357, 5.563, 11.69], [1.559, 10.446, 6.602], [1.46, 8.646, 12.162], [0.732, 6.16, 6.334], [6.57, 6.749, 6.053], [5.266, 8.051, 9.26], [3.713, 6.039, 6.226], [9.44, 8.628, 7.889], [3.912, 6.239, 7.83], [5.802, 2.625, 10.477], [4.299, 9.382, 9.437], [-0.299, 1.054, 17.005], [8.556, 4.02, 8.651], [9.779, 0.637, 7.838], [4.376, 8.339, 12.417], [0.153, 6.505, 12.425], [2.232, 6.563, 5.833], [0.128, 2.02, 10.311], [5.321, 5.267, 9.769], [4.143, 1.466, 12.574], [8.422, 3.231, 10.051], [0.052, 7.966, 11.702], [7.074, 5.351, 5.403], [8.817, 5.601, 8.974], [9.847, 3.457, 12.346], [9.993, 3.36, 6.165], [0.657, 5.103, 10.295], [2.58, 10.157, 13.868], [3.708, 4.437, 5.878], [0.607, 10.038, 9.727], [3.584, 1.677, 6.486], [2.178, 0.765, 11.344], [7.146, 3.866, 6.071], [3.52, 2.996, 10.479], [3.044, 8.83, 10.246], [8.437, 9.908, 9.898], [2.931, 8.072, 11.644], [5.812, 2.971, 5.841], [5.39, 9.99, 14.286], [0.355, 6.919, 23.066], [7.359, 6.918, 23.059], [3.858, 0.3, 21.588], [5.608, 2.964, 22.689], [7.358, 0.302, 21.59], [5.608, 4.435, 21.296], [9.11, 6.963, 21.103], [9.107, 2.964, 22.695], [8.017, 10.056, 15.646], [3.843, 9.639, 17.678], [3.884, 0.758, 19.474], [0.595, 9.74, 17.178], [5.609, 6.962, 21.103], [9.108, 4.435, 21.305], [3.729, 4.68, 17.383], [2.538, 3.289, 17.996], [3.934, 5.649, 19.329], [7.108, 9.706, 17.45], [7.358, 5.549, 21.586], [7.354, 4.112, 23.116], [0.242, 5.834, 19.506], [0.358, 5.551, 21.591], [9.108, 4.578, 18.843], [6.512, 7.632, 13.838], [9.173, 6.669, 17.496], [6.866, 3.657, 16.843], [1.814, 1.836, 19.013], [2.538, 8.873, 16.391], [3.74, 4.9, 15.284], [2.104, 1.715, 21.106], [2.107, 9.688, 21.305], [9.092, 1.44, 18.797], [0.304, 0.472, 19.522], [7.64, 3.066, 19.077], [0.356, 0.302, 21.592], [5.61, 1.712, 21.106], [5.718, 6.944, 18.777], [2.104, 6.966, 21.108], [9.386, 2.174, 14.606], [3.858, 5.55, 21.587], [-0.074, 2.995, 19.015], [3.86, 6.916, 23.061], [3.764, 8.195, 19.029], [9.107, 9.686, 21.3], [3.859, 4.109, 23.114], [5.435, 0.387, 17.464], [5.609, 9.684, 21.299], [5.708, 1.684, 19.025], [7.303, 0.421, 19.416], [7.5, 5.78, 19.485], [0.357, 1.669, 23.066], [2.203, 5.987, 17.3], [9.215, 7.752, 19.092], [2.108, 2.964, 22.692], [0.26, 8.91, 15.31], [7.356, 9.36, 23.116], [0.355, 9.362, 23.117], [5.778, 5.523, 17.266], [0.736, 8.348, 18.693], [2.111, 6.926, 18.987], [2.106, 8.214, 22.693], [3.858, 9.359, 23.115], [0.358, 4.112, 23.119], [7.239, 8.284, 19.034], [7.358, 1.669, 23.065], [2.189, 0.412, 17.668], [3.857, 1.667, 23.06], [2.108, 4.436, 21.302], [9.107, 1.715, 21.109], [5.608, 8.212, 22.689], [9.107, 8.213, 22.689], [0.769, 4.504, 14.891], [5.878, 1.425, 14.491], [5.146, 3.118, 17.837], [2.634, 6.531, 11.288], [2.417, 7.063, 14.249], [6.356, 3.289, 15.03], [5.571, 8.345, 17.193], [1.987, 8.696, 14.679], [8.747, 8.279, 14.507], [8.736, 4.217, 16.96], [5.106, 6.349, 14.679], [0.176, 3.044, 13.856], [10.206, 5.785, 16.012], [7.7, 1.592, 17.082], [9.13, 9.536, 18.042], [2.024, 4.585, 12.74], [8.897, 1.136, 15.794], [2.247, 5.326, 14.321]]}, "run_times": ["melt and quench of 2 cells with the learned potential PET-MAD, 64 runs (162 atoms): 2,296 to 6,358 s each on 4 vCPUs (AMD EPYC, Intel Xeon).", "r²SCAN relaxation, 126 runs (162 atoms): 115 to 1,462 s each on 16 vCPUs (AMD EPYC, Intel Xeon).", "HSE06 single point, 4 runs (162 atoms): 617 to 666 s each on 16 vCPUs (AMD EPYC)."]}